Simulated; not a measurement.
{"formula": "AgAuO2", "space_group": "P2_1/c", "property": "point defect", "of": {"defect": "C on O's site"}, "method": {"name": "HSE06 supercell at one k-point, with the atoms held where r²SCAN left them after a search in PBEsol, and corrected for its size", "program": "VASP 6.6.1, with our DFT code for the band gap and the permittivities, and pydefect 0.10.1 for the correction"}, "notes": ["Charges from 0 to −2 were calculated, in a supercell of 64 atoms whose images lie 10.3 Å apart. There, at one mean-value k-point, away from Γ, VASP relaxed eight defect structures with PBEsol, and then, with r²SCAN, the best at each charge that the defect held. A relaxation stops, often at its first step in the second functional, once it is predicted to gain under 4 meV more in the first or 8 meV in the second, and that gain is counted. One that runs out of steps may have up to 50 meV left. The size correction (after Kumagai and Oba) uses a static permittivity of 8.6 to 17.8 by axis.", "Only the nearest neighbours are listed, so longer bonds may be left out.", "The remaining notes are on the crystal's structure and ground state.", "r²SCAN puts Cu's and Ag's filled d levels too high, so such a compound's gap is typically 0.8 to 1.5 eV too narrow, and can close."], "caution": "The crystal's structure or ground state is in some doubt; see the notes after the results.", "values": {"host_band_gap_eV": 1.81, "stable_charges": [0, -1], "further_charges_may_be_stable": true, "transition_levels": [{"charges": "0/-1", "above_valence_band_eV": 1.32, "below_conduction_band_eV": 0.49}]}, "structure": {"cell": {"a": 5.663, "b": 3.852, "c": 5.478, "beta": 104.6}, "sites": [["Ag", "2a", 0, 0, 0], ["Au", "2d", 0.5, 0, 0.5], ["O", "4e", 0.3021, 0.2062, 0.7202]], "relaxed_in": "r²SCAN", "starting_structure": "a calculated one from the Materials Project"}, "ground_state": {"method": "r²SCAN", "program": "our DFT code", "energy_above_hull_meV_per_atom": 0, "magnetic_order": "none"}, "notes_on_the_results": {"notes": ["VASP then ran HSE06 on two of the defect's structures and on the perfect cell, with the atoms held. Those are the states that were stable in r²SCAN or might become so, and the hybrid hasn't tested any other charge. The valence-band top is the perfect cell's highest level, moved by r²SCAN's step from its k-point to the true top, and the gap of 1.8 eV is HSE06's by our DFT code. These values leave out spin–orbit coupling, which widens the ground state's gap by 0.03 eV.", "As the Fermi level rises through the gap, the defect's charge goes from 0 to −1. (0/−1) lies 1.32 eV above the valence-band top and 0.49 eV below the conduction-band bottom. No positive state was found to be stable in the gap.", "Counting from the valence-band top, the study from r²SCAN's energies, in the same gap, has (0/−1) at 1.40 eV.", "At a charge of −1, with one unpaired electron and 45% of the atoms' spin on one C, it has 2 Au at 1.99 Å and 2 Ag at 2.11 Å, where O had 2 Au at 2.01 Å and 1 Ag at 2.15 Å, and one Ag atom has moved 0.8 Å towards the defect's site. At a charge of 0, it has 2 Au at 1.96 Å and 2 Ag at 2.04 to 2.42 Å, where O had 2 Au at 2.01 Å and 1 Ag at 2.15 Å.", "No run was made at a positive charge, since the search stops where PBEsol shows no level of the defect's own for more holes, so such a state isn't ruled out.", "The remaining notes are on the crystal's structure and ground state.", "Only estimates put some other structures of this formula higher, so one may still be lower. They rest partly on a stored DFT result in VASP's r²SCAN, shifted by a fit to the scale of our DFT code's r²SCAN, and partly on a structure that a learned potential relaxed, and DFT didn't."], "on_the_method": {"known_error": "Only two deep acceptors' levels were checked, which were 0.06 and 0.13 eV deeper than measured."}}, "run_times": {"this_property": ["Our DFT code, r²SCAN single point (8 atoms, 90 k-points): 6 s on 4 vCPUs (AMD EPYC).", "Our DFT code, HSE06 single point with band energies (8 atoms, 147 k-points, bands at 3 k-points): 68 s on 16 vCPUs (AMD EPYC).", "Our DFT code, r²SCAN single point with band energies (8 atoms, 160 k-points, bands at 4 k-points): 8 s on 4 vCPUs (AMD EPYC).", "Our DFT code, r²SCAN DFPT Γ-point phonons, permittivity and Born charges with their ground state (8 atoms, 210 k-points, further k-points of its own for the field's response): 49 s on 16 vCPUs (AMD EPYC).", "pydefect, finite-size charge corrections, 7 runs: 2 to 3 s each on 4 vCPUs (AMD EPYC), summing to 19 s.", "Its runs, timed or not, include those on the perfect crystal, and the semilocal search for the defect's structures."]}}